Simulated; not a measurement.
{"formula": "Si7C", "space_group": "P-43m", "property": "core-level binding energy in X-ray photoemission", "of": {"line": "Si 2p3/2"}, "method": {"name": "HSE06 without the valence electrons' spin–orbit coupling, with a core electron taken out of one atom in a supercell of 32 atoms, and the valence electrons relaxed (ΔSCF)", "program": "The DFT code for the core holes in HSE06, with its own PAW data, and the DFT code for the rest", "known_error": "In our tests without moments, this calculation in HSE06 missed 25 measured lines of B to Ti by 0.45 eV on average, mostly on the low side. None of those tests took the electron out of a crystal that is treated as having no gap, as is done here."}, "notes": ["The sites of Si are numbered as the structure lists them, and a value without a site is the mean over its atoms.", "The energies are the calculation's own, with no measured line to set their scale. In the supercell, the DFT code's search for a lower state of the electrons was off. Satellites, vibrations and surfaces are left out."], "values": {"binding_energy_from_the_fermi_level_eV": 99.04, "binding_energy_from_the_fermi_level_by_site_eV": {"Si1": 98.69, "Si2": 99.31}, "counted_from": "the Fermi level"}, "structure": {"cell": {"a": 5.172}, "sites": [["Si", "3c", 0, 0.5, 0.5], ["Si", "4e", 0.2249, 0.2249, 0.2249], ["C", "1a", 0, 0, 0]], "relaxed_in": "r²SCAN", "starting_structure": "an ordered model of a disordered alloy, made by putting other elements into a structure from the Materials Project or the Crystallography Open Database and relaxing it with the learned potential PET-OMat"}, "ground_state": {"method": "r²SCAN", "program": "dft", "energy_above_hull_meV_per_atom": 261, "magnetic_order": "none"}, "notes_on_the_results": {"notes": ["The same calculation in plain r²SCAN gives a mean of 100.85 eV. Part of that difference is the core's own, and alike in all of the element's crystals.", "In rigid bands the hole's electron would lie 0.68 eV above the Fermi level on average, so it was taken out of the supercell. The charged supercell's potential is aligned by the far atoms, with no other correction for its images. The crystal may not screen that charge fully, which would leave the energy a little too low. We haven't tested the supercell's size in HSE06. In HSE06 its levels on this calculation's k-points leave a gap of 0.2 eV. The Fermi level's place within it is set by the smearing, so an energy that is counted from it is uncertain by up to that much.", "With the hole, the DFT code held the valence electrons' net moment at zero."]}, "run_times": {"this_property": ["HSE06 single point (8 atoms, 256 k-points): 18 s on 16 vCPUs (AMD EPYC).", "r²SCAN single point (8 atoms, 256 k-points): 4 s on 4 vCPUs (AMD EPYC).", "HSE06 ΔSCF core-level binding energy from a ground state and a spin-polarised core-hole run, 2 runs (32 atoms, 4×4×4 k-mesh): 2.9 to 4.1 min each on 16 vCPUs.", "r²SCAN ΔSCF core-level binding energy from a ground state and a spin-polarised core-hole run, 2 runs (32 atoms, 4×4×4 k-mesh): 56 to 57 s each on 16 vCPUs (Intel Xeon).", "Together these used 2.5 vCPU-hours."]}}